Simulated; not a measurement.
{"formula": "MnGaPaO5", "space_group": "C2/c", "property": "relaxed structure and formation energy", "method": {"name": "r²SCAN+U (U = 1.7 eV on Mn)", "program": "dft", "known_error": "On oxides and halides with a U in our tests, it missed measured formation enthalpies by 0.03 eV per atom and volumes by 1% on average."}, "notes": ["A learned potential took the relaxation's first steps, and DFT finished it. No distortion of lower symmetry was looked for, except any that an order of spins or orbitals brings, so the crystal may be unstable against one.", "The values with spin–orbit coupling rest on a further run, with no atom moved and the spins started along c. All the others leave it out. With Pa to Cm we haven't tested the coupling's effect on the formation energy against measurement, and it can differ much between functionals and between programs.", "The hull is built from a list of measured and predicted phases of these elements, in the same method. Most of those were relaxed by a learned potential and then loosely by DFT, which in a few left the potential's cell as it was.", "The energies of the metals with a U, and of O₂, F₂ and Cl₂, each have a shift that is fitted to measured formation enthalpies.", "A label such as O1 counts that element's sites, in the structure's order.", "Our list of phases has no other structure of this formula, so none was compared.", "Few compounds of Pa have been made, so a missing competing phase is likelier than usual.", "Protactinium has no stable isotope, so this crystal is radioactive.", "In our tests on oxides of divalent Mn or Ni, the gap in r²SCAN with a U was mostly too narrow, by up to 1.8 eV.", "With spin–orbit coupling a gap in r²SCAN+U is usually too narrow, so it needn't be nearer the real one than the gap without.", "r²SCAN+U can choose the wrong magnetic order, or give one to a crystal that really has none."], "values": {"formation_energy_eV_per_atom": -2.679, "energy_above_hull_meV_per_atom": 275, "band_gap_eV": 2.3, "gap_is_direct": false, "least_direct_gap_eV": 2.34, "density_g_per_cm3": 7.65, "volume_Å3_per_atom": 11.82, "magnetic_order": "antiferromagnetic", "kind_of_order_is_decided_in_this_method": true, "net_moment_μB_per_formula_unit": 0.0, "formation_energy_with_spin_orbit_eV_per_atom": -2.691, "band_gap_with_spin_orbit_eV": 2.11, "dimensions_of_bonding": 3, "is_polar": false, "nearest_neighbours_Å": {"Ga–O": 1.93, "Mn–O": 2.01, "Pa–O": 2.08}, "neighbours": {"Mn": "4 O (2 at 2.01 and 2 at 2.03 Å) and 1 Pa at 3.20 Å [MnO₄, with angles of 87, 98, 118 and 130°]", "Ga": "6 O (2 at 1.93, 2 at 1.96 and 2 at 2.12 Å) [GaO₆ octahedron, angles 84 to 96°]", "Pa": "5 O (2 at 2.08, 2 at 2.24 and 1 at 2.25 Å) and 1 Mn at 3.20 Å [4 more O at 2.98 to 3.04 Å]", "O1": "2 Ga at 1.96 Å (121° apart) and 1 Pa at 2.25 Å", "O2": "1 Ga at 1.93 Å, 1 Mn at 2.03 Å and 1 Pa at 2.08 Å", "O3": "1 Mn at 2.01 Å, 1 Ga at 2.12 Å and 1 Pa at 2.24 Å"}, "shortest_distances_of_other_pairs_Å": {"Ga–Ga": 3.42, "Mn–Ga": 3.48, "Ga–Pa": 3.52}, "lowest_mixture_of_other_formulas": [{"formula": "MnPa2O6", "space_group": "C2/c", "share_of_atoms": 0.562, "formation_energy_eV_per_atom": -3.568, "structure_is_from": "our own calculations"}, {"formula": "MnGa2O4", "space_group": "Fd-3m", "share_of_atoms": 0.438, "formation_energy_eV_per_atom": -2.165, "structure_is_by_analogy": true}], "energy_above_that_mixture_meV_per_atom": 275}, "structure": {"cell": {"a": 5.943, "b": 9.442, "c": 6.833, "beta": 99.27}, "sites": [["Mn", "4e", 0, 0.3207, 0.25], ["Ga", "4a", 0, 0, 0], ["Pa", "4e", 0, 0.6599, 0.25], ["O", "4e", 0, 0.8978, 0.25], ["O", "8f", 0.1581, 0.1652, 0.1195], ["O", "8f", 0.1716, 0.4103, 0.4973]], "relaxed_in": "r²SCAN+U (U = 1.7 eV on Mn)", "before_relaxation": {"source": "a calculated one from the Alexandria database", "space_group": "C2/c", "cell": {"a": 5.994, "b": 9.64, "c": 6.919, "beta": 98.26}, "sites": [["Mn", "4e", 0, 0.3168, 0.25], ["Ga", "4a", 0, 0, 0], ["Pa", "4e", 0, 0.661, 0.25], ["O", "4e", 0, 0.8974, 0.25], ["O", "8f", 0.1619, 0.161, 0.1186], ["O", "8f", 0.1657, 0.4053, 0.5002]]}}, "notes_on_the_results": {"notes": ["Through its 4 O, Mn shares corners with 4 Ga and 4 Pa. Through its 6 O, Ga shares corners with 4 Mn, 2 Ga (Ga–O–Ga 121°) and 6 Pa. Through its 5 O, Pa shares corners with 4 Mn and 6 Ga.", "The formation energy is relative to Mn's fitted energy, α-Ga, tetragonal Pa and O₂'s fitted energy.", "Occupations of the d shells' natural orbitals, out of 1 for each spin, with U = 1.7 eV on Mn: Mn, majority 0.99, 0.98 × 3, 0.95 and minority 0.10 × 2, 0.07, 0.04 × 2.", "The band gap is indirect, from a point near k = (0.3, 0, 0.04) to the zone-boundary point k = (0, 1, 0). The least direct gap lies at a point near k = (0.31, 0, 0.09). Here k is in the reciprocal axes of the conventional cell."]}, "run_times": {"relaxation_and_ground_state": ["The learned potential PET-OMat, first guess at the structure, which DFT may not use (16 atoms): 12 s on 4 vCPUs (AMD EPYC).", "r²SCAN+U single point, 6 runs (16 atoms, spin-polarised): from 22 s (30 k-points, light settings) to 35 s (48 k-points, light settings) on 4 vCPUs (Intel Xeon), summing to 3.0 min.", "r²SCAN+U single point, 10 runs (spin-polarised): from 6 s (32 atoms, 24 k-points, light settings) to 65 s (16 atoms, 245 k-points) on 16 vCPUs, summing to 3.9 min.", "r²SCAN+U relaxation, 2 runs (16 atoms, spin-polarised): 34 s (48 k-points, 9 steps) and 2.8 min (245 k-points, 4 steps) on 16 vCPUs.", "r²SCAN+U single point with band energies, 3 runs (16 atoms, 245 k-points, spin-polarised): from 60 s (bands at 25 k-points) to 2.0 min (bands at 107 k-points) on 16 vCPUs (Intel Xeon), summing to 4.2 min.", "r²SCAN+U single point with band energies (16 atoms, 30 k-points, bands at 14 k-points, spin-polarised): 1.7 min on 4 vCPUs (Intel Xeon).", "r²SCAN+U+SOC single point with band energies, 2 runs (16 atoms, 30 k-points): 5.3 min (bands at 14 k-points) and 12 min (with a search for the band edges over many further k-points) on 16 vCPUs (Intel Xeon).", "Together these used 7.9 vCPU-hours."]}}